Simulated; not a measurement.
{"property": "XPS core-level shifts at a defect", "host": "zinc-blende GaP", "formula": "GaP", "space_group": "F-43m", "defect": "Mg on a site of Ga next to S on a site of P", "symbol": "Mg_Ga–S_P(0)", "charge": 0, "series": ["Core-level shifts of S in zinc-blende GaP", "Core-level shifts of Mg in zinc-blende GaP", "Core-level shifts of the host's atoms around a guest on a site of Ga next to S on a site of P in zinc-blende GaP"], "method": "Every value is calculated by DFT, and not measured, in the plane-wave PAW program VASP 6.6.1. The cell has 216 sites, on a lattice from r²SCAN in our DFT code, with one mean-value k-point, a cutoff of 410 eV, a finer grid for the density than usual and the PAW files Ga_GW, Mg_GW, P_GW and S_GW. The start is the lowest state of this charge in an earlier search of many sites, shapes and spins, in r²SCAN and HSE06. Its relaxation is in the meta-GGA r²SCAN, as a closed shell. That state's bonds, charges and core levels are used to choose at most three atoms, within 5.5 Å of the defect. On that structure, r²SCAN, the screened hybrid HSE06 and the GGA PBEsol give each one's binding energy as the difference of two total energies (ΔSCF), without and with a whole core hole. Its electron leaves the cell, the valence electrons relax, and the atoms and the other core electrons are held. The hole has no spin, and there is no spin–orbit coupling. Such an energy holds a constant of the PAW file, so only its shift is given, from a reference in the same supercell. Our own code aligns each cell with the perfect one by its far atoms' core levels, and takes out the potential of a charged defect's images, as Kumagai and Oba's point charges (Phys. Rev. B 89, 195205) in the crystal's calculated static permittivity. Bader charges are from critic2, with the smooth valence density summed in the whole density's basins, so they can differ from all-electron ones. The warm-ups start from neutral atoms' density, which in a charged cell draws a harmless warning from VASP's mixer (BRMIX).", "definitions": "A positive shift is to a higher binding energy. It's that between two peaks of one sample, with one Fermi level, in the limit of few defects. A defect that moves the Fermi level also moves all the peaks together, which isn't counted. A charged defect's own potential is counted, with no screening by free carriers or by a nearby defect of the other sign. The initial-state part is from the Kohn–Sham core level in the ground state, and the screening part is the rest, which is negative where the electrons screen the hole better than at the reference. The final state is the one that an SCF with a closed shell reached, and there are no satellites, widths or intensities. Few atoms lie beside a dilute defect, so a shift doesn't show that its peak could be seen. A small v is a vacancy.", "lab_check": "This method missed its lab check, whose mark was a mean miss of 25%. On 36 shifts of a host's atom with one or two known bonds changed, r²SCAN's mean miss was 0.63 eV, or 56% of the measured shifts' mean size (59% in HSE06 and 52% in PBEsol). Of the 34 that were measured at 0.3 eV or more, it gave 33 the right sign and 1 almost no shift, but it gave the smaller shift of Si–H in silicon the wrong sign. All are lines of O, C, Si, Ge or As, so no metal's line was checked, and none was measured at a lone defect in a bulk crystal. They are of the same bond at a surface, at an interface or in a film, where its strain, screening and charge differ. Our shift was too large in 13 of the 14 where our defect was charged (mostly O–H), and too small in 15 of the 22 where it was neutral. On 6 shifts between two forms of a guest, mostly in heavily doped or implanted samples, r²SCAN's mean miss was 2.55 eV (89%), with every sign right. Most of that miss is from two shifts in SiO₂ between forms of opposite charge, which it made about 2.5 times too large.", "known_error": "In our tests in r²SCAN, a cell about twice as large moved 35 shifts at 16 charged defects by a mean 0.02 eV (1.5% of their mean size) and at most 0.08, and 12 shifts at 6 neutral ones by a mean 0.04 eV (6%) and at most 0.15, at a deep defect in silicon. A cutoff of 600 eV with harder PAW files for the light elements moved 20 shifts by a mean 0.01 eV (0.7%). Like atoms' core levels in the perfect cells differ by up to 0.04 eV, and mostly by under 0.01, so a shift of under 0.1 eV means little. Searching 61 defects again, with three times the random moves, found a lower state at 7 of their 183 stable charges (4%).", "notes": ["With one k-point, atoms that should be alike beside a deep defect in silicon can differ in their places and shifts, and the most shifted of them is the one given. This host has shown the same error.", "In our tests on a few gas molecules, the frozen core of this PAW file for S made S 2p shifts about 6% larger than all-electron ΔSCF's in PySCF.", "In our test on one pair of gas molecules, the frozen core of this PAW file for Mg made the Mg 2p shift 13% larger than all-electron ΔSCF's in PySCF.", "In our tests on a few gas molecules, the frozen core of this PAW file for P made P 2p shifts about 8% larger than all-electron ΔSCF's in PySCF."], "lines": [{"line": "S 2p", "atom": "S1", "which": "the defect's own S", "neighbours_in_r²SCAN": "3 Ga at 2.41 Å and 1 Mg at 2.47 Å", "Bader_charge_in_r²SCAN_e": -1.03, "against": "the line of S_P(+1) in the same crystal", "shift_eV": {"r²SCAN": -0.46, "HSE06": -0.48, "PBEsol": -0.45}, "agreement_between_methods": "The three methods agree on the sign. They span 0.03 eV, or 6% of their mean size.", "parts_in_r²SCAN_eV": {"initial_state": -0.63, "screening": 0.17}, "alignment_and_images_included_in_r²SCAN_eV": -0.22, "reference_sites_in_r²SCAN": [{"neighbours": "4 Ga at 2.44 to 2.45 Å", "Bader_charge_e": -0.87}]}, {"line": "Mg 2p", "atom": "Mg2", "which": "the defect's own Mg", "neighbours_in_r²SCAN": "3 P at 2.45 Å and 1 S at 2.47 Å", "Bader_charge_in_r²SCAN_e": 1.56, "against": "the line of Mg_Ga(-1) in the same crystal", "shift_eV": {"r²SCAN": 0.79, "HSE06": 0.8, "PBEsol": 0.74}, "agreement_between_methods": "The three methods agree on the sign. They span 0.06 eV, or 8% of their mean size.", "parts_in_r²SCAN_eV": {"initial_state": 0.71, "screening": 0.08}, "alignment_and_images_included_in_r²SCAN_eV": 0.21, "reference_sites_in_r²SCAN": [{"neighbours": "4 P at 2.46 Å", "Bader_charge_e": 1.55}]}, {"line": "P 2p", "atom": "P6", "which": "the P whose bonds the defect changes most, or one of several such, which is on or near a site of its own, 2.5 Å from the nearest part of the defect", "neighbours_in_r²SCAN": "3 Ga at 2.32 to 2.34 Å and 1 Mg at 2.45 Å", "Bader_charge_in_r²SCAN_e": -1.05, "against": "the line of P in the perfect crystal", "shift_eV": {"r²SCAN": -0.54, "HSE06": -0.54, "PBEsol": -0.5}, "agreement_between_methods": "The three methods agree on the sign. They span 0.04 eV, or 8% of their mean size.", "parts_in_r²SCAN_eV": {"initial_state": -0.64, "screening": 0.1}, "alignment_and_images_included_in_r²SCAN_eV": -0.01, "reference_sites_in_r²SCAN": [{"neighbours": "4 Ga at 2.36 Å", "Bader_charge_e": -0.8}]}], "structure_in_r²SCAN": {"shape": "One S lies on a 4-fold site of P, with 3 Ga at 2.41 Å and 1 Mg at 2.47 Å. One Mg lies on a 4-fold site of Ga, with 3 P at 2.45 Å and 1 S at 2.47 Å. Those two atoms are 2.47 Å apart.", "largest_force_eV_per_Å": 0.02, "triplet_above_the_closed_shell_at_this_structure_and_k_point_eV": 2.12, "nearest_and_most_shifted_atoms": {"columns": "atom, x, y and z (Å from the defect's middle), Bader charge (e), and initial-state shift (eV; Ga 2p, Mg 2p, P 2p and S 2p) from its own site in the perfect crystal, or for one of the defect's own atoms from its reference. The initial-state shifts of Ga are rough here, with the d shell frozen, which has moved them by up to 0.6 eV, or more than their size", "rows": ["S1 -0.714 0.714 -0.713 -1.03 -0.63", "Mg2 0.715 -0.714 0.713 +1.56 +0.71", "Ga3 -2.049 -0.780 -2.049 +0.86 +0.50", "Ga4 0.779 2.048 -2.050 +0.86 +0.50", "Ga5 -2.053 2.050 0.780 +0.86 +0.49", "P6 2.144 0.678 2.141 -1.05 -0.64", "P7 -0.678 -2.143 2.142 -1.05 -0.64", "P8 2.143 -2.144 -0.679 -1.05 -0.64", "P9 -3.367 3.366 -0.638 -0.80 +0.12", "P10 -0.636 3.364 -3.368 -0.80 +0.12", "P11 -3.365 0.635 -3.368 -0.80 +0.12", "P12 -0.604 3.339 2.105 -0.80 +0.10", "P13 -3.340 0.603 2.106 -0.80 +0.10", "P14 2.107 3.339 -0.606 -0.80 +0.10", "P15 -3.339 -2.108 -0.605 -0.80 +0.10", "P16 2.105 0.602 -3.341 -0.80 +0.10", "Ga17 3.467 -3.468 0.717 +0.80 -0.13", "Ga18 0.719 -3.468 3.466 +0.80 -0.13"]}, "references": {"Mg_Ga(-1)": "One Mg lies on a 4-fold site of Ga, with 4 P at 2.46 Å.", "S_P(+1)": "One S lies on a 4-fold site of P, with 4 Ga at 2.44 to 2.45 Å."}, "primitive_cell_Å": ["2.7260 -2.7260 0.0000", "-2.7260 0.0000 -2.7260", "2.7260 2.7260 0.0000"], "supercell_matrix": [[-3, -6, -3], [-3, 0, 3], [-3, 0, -3]], "nearest_image_Å": 16.4}, "run_times": ["r²SCAN relaxation in VASP, with core levels and a triplet's single point, 3 runs (216 atoms): 1,009 to 1,134 s each on 16 vCPUs (AMD EPYC).", "r²SCAN relaxation of the perfect cell in VASP, with core levels (216 atoms): 505 s on 16 vCPUs (AMD EPYC).", "r²SCAN single point in VASP, and its Bader charges in critic2, 4 runs (216 atoms): 801 to 1,056 s each on 16 vCPUs (AMD EPYC, Intel Xeon).", "r²SCAN single points without a core hole and with each, in VASP, from a semilocal warm-up, 4 runs (216 atoms): 912 to 2,214 s each on 16 vCPUs (AMD EPYC, Intel Xeon).", "HSE06 single point without a core hole, in VASP, from a semilocal warm-up, 4 runs (216 atoms): 1,640 to 2,144 s each on 16 vCPUs (AMD EPYC, Intel Xeon).", "HSE06 single point with a core hole, in VASP, from a semilocal warm-up, 6 runs (216 atoms): 1,549 to 2,580 s each on 16 vCPUs (AMD EPYC, Intel Xeon).", "PBEsol single points without a core hole and with each, in VASP, from a semilocal warm-up, 4 runs (216 atoms): 450 to 1,128 s each on 16 vCPUs (AMD EPYC, Intel Xeon).", "PBEsol single point without a core hole, in VASP, from a semilocal warm-up (216 atoms): 176 s on 16 vCPUs (Intel Xeon)."]}